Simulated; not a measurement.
{"formula": "Sc6CuAl3", "space_group": "P2_1/m", "property": "relaxed structure and formation energy", "method": {"name": "r²SCAN", "program": "dft", "known_error": "On alloys and other crystals with few anions or none in our tests, it missed measured formation enthalpies by 0.05 eV per atom and volumes by 1.5% on average. Its competing phases and elements may have used any of our builds. Put on one zero, their energies agreed within 0.13 meV per atom in nine of ten, but about one magnetic run in fifty ended in another state."}, "notes": ["A learned potential took the relaxation's first steps, and DFT finished it. No distortion of lower symmetry was looked for, except any that an order of spins or orbitals brings, so the crystal may be unstable against one.", "The hull is built from a list of measured and predicted phases of these elements, in the same method. Most of those were relaxed by a learned potential and then loosely by DFT, which in a few left the potential's cell as it was.", "In our tests the cohesive energies of 22 transition metals missed by 0.4 eV per atom on average, and a compound carries its elements' errors in proportion.", "The states at the Fermi level are averaged over about 0.1 eV.", "A label such as Sc1 counts that element's sites, in the structure's order.", "The formation energy is relative to hcp Sc (ferromagnetic in r²SCAN, unlike the real metal; the moments lower that metal by about 40 meV per Sc atom), fcc Cu and fcc Al.", "Our list of phases has no other structure of this formula, so none was compared."], "caution": "Some of these results are doubtful; see the notes after them.", "values": {"formation_energy_eV_per_atom": -0.332, "energy_above_hull_meV_per_atom": 51, "cohesive_energy_eV_per_atom": 4.22, "band_gap_eV": 0.0, "states_at_fermi_level_per_eV_per_atom": 0.74, "unenhanced_sommerfeld_coefficient_mJ_per_K2_per_mol_of_atoms": 1.74, "density_g_per_cm3": 3.44, "volume_Å3_per_atom": 19.97, "magnetic_order": "ferromagnetic", "kind_of_order_is_decided_in_this_method": false, "net_moment_μB_per_formula_unit": 1.1, "dimensions_of_bonding": 3, "is_polar": false, "nearest_neighbours_Å": {"Sc–Cu": 2.64, "Sc–Al": 2.86}, "neighbours": {"Sc1": "7 Al at 2.86 to 3.14 Å and 5 Sc (2 at 3.10, 2 at 3.13 and 1 at 3.30 Å) [anticuboctahedron]", "Sc2": "4 Al (1 at 2.87, 1 at 3.09 and 2 at 3.13 Å), 3 Cu (1 at 2.89 and 2 at 2.90 Å) and 7 Sc at 3.17 to 3.44 Å", "Sc3": "4 Al (2 at 3.01, 1 at 3.07 and 1 at 3.22 Å) and 8 Sc at 3.07 to 3.33 Å", "Sc4": "1 Cu at 2.64 Å, 4 Al (1 at 2.87, 2 at 2.96 and 1 at 3.27 Å) and 7 Sc at 3.07 to 3.50 Å [anticuboctahedron]", "Sc5": "3 Cu (2 at 2.87 and 1 at 2.94 Å), 4 Al (1 at 2.95, 2 at 3.08 and 1 at 3.47 Å) and 7 Sc at 3.17 to 3.38 Å", "Sc6": "1 Cu at 2.67 Å, 5 Al at 2.86 to 3.07 Å and 6 Sc at 3.12 to 3.50 Å [distorted anticuboctahedron]", "Cu": "8 Sc at 2.64 to 2.94 Å [cube]", "Al1": "8 Sc at 2.86 to 3.08 Å and 3 Al (1 at 3.08 and 2 at 3.09 Å)", "Al2": "11 Sc at 2.96 to 3.47 Å and 1 Al at 3.08 Å [anticuboctahedron]", "Al3": "9 Sc at 2.86 to 3.22 Å and 2 Al at 3.09 Å"}, "shortest_distances_of_other_pairs_Å": {"Cu–Al": 3.47, "Cu–Cu": 3.48}, "lowest_mixture_of_other_formulas": [{"formula": "Sc2Al", "space_group": "P6_3/mmc", "share_of_atoms": 0.75, "formation_energy_eV_per_atom": -0.376, "structure_is_from": "the Materials Project"}, {"formula": "ScCuAl", "space_group": "P-62m", "share_of_atoms": 0.15, "formation_energy_eV_per_atom": -0.493, "structure_is_by_analogy": true}, {"formula": "ScCu", "space_group": "Pm-3m", "share_of_atoms": 0.1, "formation_energy_eV_per_atom": -0.27, "structure_is_from": "the Materials Project"}], "energy_above_that_mixture_meV_per_atom": 51}, "structure": {"cell": {"a": 8.289, "b": 4.818, "c": 10.614, "beta": 109.53}, "sites": [["Sc", "2e", 0.0365, 0.25, 0.4194], ["Sc", "2e", 0.264, 0.25, 0.0045], ["Sc", "2e", 0.361, 0.25, 0.3353], ["Sc", "2e", 0.3987, 0.25, 0.6334], ["Sc", "2e", 0.6533, 0.25, 0.1893], ["Sc", "2e", 0.8292, 0.25, 0.8374], ["Cu", "2e", 0.5404, 0.25, 0.8961], ["Al", "2e", 0.1048, 0.25, 0.7196], ["Al", "2e", 0.73, 0.25, 0.5313], ["Al", "2e", 0.9746, 0.25, 0.1277]], "relaxed_in": "r²SCAN", "before_relaxation": {"source": "a calculated one from the Alexandria database", "space_group": "P2_1/m", "cell": {"a": 8.335, "b": 4.819, "c": 10.653, "beta": 109.74}, "sites": [["Sc", "2e", 0.0385, 0.25, 0.4203], ["Sc", "2e", 0.261, 0.25, 0.0057], ["Sc", "2e", 0.3596, 0.25, 0.3365], ["Sc", "2e", 0.3999, 0.25, 0.6354], ["Sc", "2e", 0.6555, 0.25, 0.1919], ["Sc", "2e", 0.8282, 0.25, 0.8357], ["Cu", "2e", 0.5391, 0.25, 0.9029], ["Al", "2e", 0.1053, 0.25, 0.7197], ["Al", "2e", 0.7292, 0.25, 0.5291], ["Al", "2e", 0.9742, 0.25, 0.1278]]}}, "notes_on_the_results": {"notes": ["The magnetic order is undecided, since the lowest states are too close to rank with confidence. DFT often gives a metal weak moments that the real one lacks, so this one's may not be real."]}, "run_times": {"relaxation_and_ground_state": ["The learned potential PET-MAD, first guess at the structure, which DFT may not use (20 atoms): 14 s on 4 vCPUs (AMD EPYC).", "r²SCAN single point (20 atoms, 24 k-points, spin-polarised): 28 s on 4 vCPUs (AMD EPYC).", "r²SCAN single point, 15 runs: from 13 s (20 atoms, 120 k-points, light settings) to 1.8 min (40 atoms, 60 k-points, spin-polarised, light settings) on 16 vCPUs (AMD EPYC), summing to 12 min.", "r²SCAN relaxation (20 atoms, 96 k-points, spin-polarised, 6 steps): 61 s on 16 vCPUs (AMD EPYC).", "r²SCAN single point with band energies (20 atoms, 240 k-points, bands at 191 k-points, spin-polarised): 93 s on 16 vCPUs (AMD EPYC).", "Together these used 4.1 vCPU-hours."]}}